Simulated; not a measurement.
{"formula": "Rh4Ir5Pt", "space_group": "C2/m", "property": "electric field gradients and quadrupole couplings", "method": {"name": "r²SCAN", "program": "dft", "known_error": "These runs use's own PAW data, which differ from the ground state's."}, "notes": ["The gradients are for atoms at rest. Vzz is the tensor's principal value of largest size. A coupling is the size of eQVzz/h, for the isotope's tabulated quadrupole moment Q (Stone, IAEA, INDC(NDS)-0833, 2021). A site's number counts its element's sites in the structure's order.", "Spin–orbit coupling is left out, which can move the gradients at and beside Ir and Pt. In our tests it moved some heavy elements' by next to nothing, and Bi's in Bi₂Se₃ by over half."], "caution": "Some of these results are doubtful; see the notes after them.", "values": {"sites": {"Rh1": {"Vzz_1e21_V_per_m2": 0.2, "asymmetry": 0.81}, "Rh2": {"Vzz_1e21_V_per_m2": -0.49, "asymmetry": 0.08}, "Ir1": {"Vzz_1e21_V_per_m2": 1.79, "asymmetry": 0.74, "Vzz_axis": "at 38° to its shortest bond (to Rh)", "isotope": "191Ir", "quadrupole_coupling_size_MHz": 35.2, "highest_NQR_line_MHz": 19.2}, "Ir2": {"Vzz_1e21_V_per_m2": -3.26, "asymmetry": 0.65, "Vzz_axis": "at 30° to its shortest bond (to Ir)", "isotope": "191Ir", "quadrupole_coupling_size_MHz": 64.3, "highest_NQR_line_MHz": 34.4}, "Ir3": {"Vzz_1e21_V_per_m2": -2.43, "asymmetry": 0.64, "Vzz_axis": "along b (towards a neighbouring Ir)", "isotope": "191Ir", "quadrupole_coupling_size_MHz": 47.9, "highest_NQR_line_MHz": 25.5}, "Pt": {"Vzz_1e21_V_per_m2": null}}}, "structure": {"cell": {"a": 14.096, "b": 2.711, "c": 7.679, "beta": 105.85}, "sites": [["Rh", "4i", 0.2013, 0, 0.6014], ["Rh", "4i", 0.3994, 0, 0.1951], ["Ir", "2a", 0, 0, 0], ["Ir", "4i", 0.1997, 0, 0.0994], ["Ir", "4i", 0.3982, 0, 0.7031], ["Pt", "2c", 0, 0, 0.5]], "relaxed_in": "r²SCAN", "starting_structure": "a calculated one from the Alexandria database"}, "ground_state": {"method": "r²SCAN", "program": "dft", "energy_above_hull_meV_per_atom": 18, "magnetic_order": "none"}, "notes_on_the_results": {"notes": ["In 10²¹ V/m², Vzz comes out as +0.91 (asymmetry 0.11) at Pt. That isn't given as a value, since it changes much with the k-points.", "At Ir1, a coarser mesh of k-points changes the gradient by 5%.", "By Löwdin's projections in the DFT code, Ir1's d orbitals hold 7.82 electrons, and dxy + dx²−y² − (dxz + dyz)/2 − dz² is −0.02, with z along the axis of Vzz; Ir2's d orbitals hold 7.82 electrons, and dxy + dx²−y² − (dxz + dyz)/2 − dz² is +0.02, with z along the axis of Vzz; Ir3's d orbitals hold 7.85 electrons, and dxy + dx²−y² − (dxz + dyz)/2 − dz² is +0.01, with z along the axis of Vzz. These counts move charge from anions to cations, so they compare only between sites with like neighbours, and to about 0.03 electron. A positive imbalance makes Vzz more positive, but uneven p orbitals, which aren't counted, often outweigh it.", "The gradient at Ir1, Ir2 and Ir3 is less sure than the known error says.", "At Rh1 and Rh2, a coarser mesh of k-points may change the gradient by up to a quarter, or by 0.04 × 10²¹ V/m² where it is small.", "Where the asymmetry is near 1, Vzz's sign and axis say little."]}, "run_times": {"this_property": ["r²SCAN single point with electric field gradients (10 atoms, 2,700 k-points): 66 s on 16 vCPUs (Intel Xeon).", "r²SCAN single point with electric field gradients on a coarser k-mesh as a check (10 atoms, 1,344 k-points): 3.1 min on 4 vCPUs (Intel Xeon).", "r²SCAN single point (10 atoms, 648 k-points): 20 s on 16 vCPUs (AMD EPYC).", "Together these used 35 vCPU-minutes."]}}